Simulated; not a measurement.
{"molecule": "BMe2(NEtMe)", "what": "How (ethylmethylamino)dimethylborane ionises, takes up an electron and breaks into ions, in the gas", "formula": "C5H14BN", "ligands": {"Me": "methyl", "NEtMe": "ethylmethylamido"}, "about": "Each species is calculated as one molecule in vacuum, in its lowest form found. Molecules are chosen to fill series, and some have never been made.", "series": ["The ions of MMe2(NEtMe), in the gas", "The ions of B(NEtMe)X2, in the gas", "The ions of BMe2X, in the gas", "Ions by the loss of Me from MMe2(NEtMe), in the gas", "Ions by the loss of X from B(NEtMe)X2, in the gas", "Ions by the loss of Me from BMe2X, in the gas", "Ions by the loss of NEtMe from MMe2(NEtMe), in the gas", "Ions by the loss of NEtMe from B(NEtMe)X2, in the gas", "Ions by the loss of X from BMe2X, in the gas"], "method": {"program": "PySCF 2.15.1, with density fitting. Our own code converges most of its orbitals, by direct minimisation, moves the atoms, and does some of its sums in a faster order.", "structures": "Relaxed in ωB97X-D3(BJ) and def2-TZVP (def2-SVP on C and H past 12 atoms), with core potentials beyond Kr, and with diffuse s and p functions for an anion. Differences of its forces gave the harmonic vibrations. Hirshfeld's charges and spins rest on spherical, spin-restricted Hartree–Fock atoms in their ground configurations, with fractional fillings.", "search": "A neutral's shapes, conformers and spins were searched with the learned potential OrbMol-v2, and then with DFT. Each ion was relaxed in its likely spins, first in def2-SVP, from the neutral's structure, from forms that the potential proposed and, with up to 8 atoms, from stretched and bent ones. It's the lowest form that any start reached, even if its bonds changed. Other isomers weren't searched for, and may lie lower.", "energies": "Differences of single points on those structures, with all electrons and scalar relativity (X2C), in x2c-TZVPPall with diffuse s, p and d functions (on H, x2c-TZVPall with a diffuse s). Each electronic state is the lowest found in ωB97X-D3(BJ), and the other methods start from it. Open shells are unrestricted, and so is a singlet where that was found to lower it. The main method is ωB97M-V, whose VV10 term is added after convergence, and B2GP-PLYP is a double hybrid. Each species has the spin that is lowest in ωB97M-V, unless all three other functionals put another lower. PBE0, and r²SCAN more so, tend to spread a hole or an extra electron too widely, which makes such ions too stable. An anion counts only if it holds its electron, in ωB97M-V and at its own structure, since the energy of one that doesn't depends on the basis.", "CCSD(T)": "On BHandHLYP's determinant of the same state, in x2c-QZVPPall with diffuse s to f functions (on H, x2c-TZVPPall with diffuse s and p). The empty orbitals are cut to the natural ones with fillings over about 10⁻⁴, and MP2 adds the rest. The valence is correlated, with the outer core of groups 1 to 12 and the filled d shell of groups 13 and 14. It isn't extrapolated to a complete basis.", "shared_terms": "Every method's value includes the same spin–orbit shift, from two-component X2C with Boettger's screening, in a split-valence basis, with 30% exact and 70% non-collinear Slater exchange, whose spin part is scaled where a transition metal's spin would otherwise change. In tests that scaling itself lowered a state by up to 0.14 eV (2% of an ionisation energy), and which states had it isn't recorded. The shift can also miss much of a degenerate level's lowering, which matters most in small radicals of heavy metals. Adiabatic values and thresholds are for 0 K, with the same unscaled zero-point energies. Vertical ones have none. An affinity is positive where the anion lies below the neutral.", "neutrals_whose_search_was_refined_in_PBE0-D3(BJ)_in_dft": ["BMe2(NEtMe)", "BMe(NEtMe)", "CH3", "BMe2", "NEtMe"]}, "checks_against_measurements": ["On 58 measured vertical ionisation energies of main-group molecules (all closed-shell, and mostly halides, hydrides and organics), ωB97M-V is off by a mean of 0.14 eV (1.3%), which passes the limit of 3% that was set beforehand, as do its trends. Its mean signed error is -0.7%, and its largest is 0.64 eV. Its differences between related molecules are 8% off, and 123 of the 123 that are clearly not zero have the right sign. The other methods' mean errors are PBE0-D3(BJ) 2.6% on 58, r²SCAN-D4 3.9% on 58, B2GP-PLYP-D3(BJ) 1.5% on 58, CCSD(T) 0.8% on 57.", "On 34 measured adiabatic ionisation energies of main-group molecules (mostly small hydrides, halides and alkyls, and none of Ga, In, Sn or Zn), ωB97M-V is off by a mean of 0.16 eV (1.6%), which passes the limit of 3% that was set beforehand, as do its trends. It had no case like this one, so this counts as unchecked.", "On 16 measured thresholds of dissociative ionisation (of halomethanes, three hydrides and three carbonyls), ωB97M-V is off by a mean of 0.25 eV (2.1%), which passes the limit of 3% that was set beforehand, as do its trends. It had no case like this one, so this counts as unchecked.", "Vertical affinities and the other thresholds have no check of their own."], "check_of_the_search": "120 of these molecules, of up to 25 atoms, were drawn at random and calculated again from other starts, with twice the search. Of 63 main-group ones, 59 kept their ionisation energies and adiabatic affinity within 0.05 eV (about 0.5% of an ionisation energy), and in 1 a value changed by over 0.2 eV or only one search found the ion. Of 57 with a transition metal, 54 kept their ionisation energies and adiabatic affinity within 0.05 eV (about 0.5% of an ionisation energy), and in none a value changed by over 0.2 eV or only one search found the ion.", "check_in_a_second_code": "Psi4 1.11 repeated ωB97M-V's single points for 56 small molecules drawn at random, from its own first guess and with no search for the electronic state. Of 99 adiabatic ionisation energies and affinities, 88 agree within 0.02 eV (about 0.2% of an ionisation energy, or 1% of an affinity), and 9 differ by over 0.1 eV. In 8 of those Psi4's total energies are the higher, as they would be if it stopped in a higher state. The median difference is 0.3 meV. ", "ionisation": {"vertical_ionisation_energy": {"eV": {"ωB97M-V": 8.83, "PBE0-D3(BJ)": 8.66, "r²SCAN-D4": 8.55, "B2GP-PLYP-D3(BJ)": 8.85, "CCSD(T)": 8.97}, "agreement": "They agree on its sign, and span 0.42 eV (5% of ωB97M-V's).", "of_which_eV": {"spin–orbit": 0.0}}, "adiabatic_ionisation_energy": {"eV": {"ωB97M-V": 8.29, "PBE0-D3(BJ)": 8.11, "r²SCAN-D4": 7.97, "B2GP-PLYP-D3(BJ)": 8.28, "CCSD(T)": 8.42}, "agreement": "They agree on its sign, and span 0.45 eV (5% of ωB97M-V's).", "of_which_eV": {"zero-point": -0.09, "spin–orbit": 0.0}}, "the_ion's_relaxation_from_the_neutral's_structure_in_ωB97M-V_eV": -0.45, "the_orbital_that_is_emptied_in_ωB97M-V": {"percent_on": {"N 2p": 62, "H 1s": 15, "C 2p": 11, "B 2p": 10}, "rms_radius_Å": 1.6, "without_that_electron_it_is_a": "doublet"}}, "attachment": {"notes": ["At the neutral's structure, BMe2(NEtMe)⁻ isn't bound in these calculations, so no vertical affinity is given.", "No form of BMe2(NEtMe)⁻ was found that holds its electron and lies less than 1 eV above BMe2(NEtMe), in ωB97X-D3(BJ) and without zero-point energy."]}, "breaking": {"a_threshold_is": "The least energy that an electron has to bring, for two parts at rest in their lowest forms. An ion can appear later than that, since no barrier or rate of breaking is calculated, and attachment happens only at the molecule's resonances, which aren't calculated either. A negative threshold means that the step gives out energy. To break a bond into neutrals or an ion pair, an electron usually has to excite the molecule first, which can take several eV more than the energy given. Only the breaks that are listed were calculated, and another, such as one within a ligand or the loss of H2 or HX, may need less.", "breaks": [{"parts": [{"species": "BMe(NEtMe)", "name": "(ethylmethylamido)(methyl)boron", "spins": {"BMe(NEtMe)": "doublet", "BMe(NEtMe)⁺": "singlet", "BMe(NEtMe)⁻": "singlet"}, "in_ωB97M-V_eV": {"adiabatic ionisation energy": 5.39, "adiabatic electron affinity": -0.06}}, {"species": "CH3", "name": "methyl radical", "spins": {"CH3": "doublet", "CH3⁺": "singlet", "CH3⁻": "singlet"}, "in_ωB97M-V_eV": {"adiabatic ionisation energy": 9.74, "adiabatic electron affinity": 0.05}}], "thresholds": [{"bond dissociation energy at 0 K": "BMe2(NEtMe) → BMe(NEtMe) + CH3", "eV": {"ωB97M-V": 4.42, "PBE0-D3(BJ)": 4.2, "r²SCAN-D4": 3.97, "B2GP-PLYP-D3(BJ)": 4.24, "CCSD(T)": 4.33}, "agreement": "They agree on its sign, and span 0.45 eV (10% of ωB97M-V's).", "of_which_eV": {"zero-point": -0.26, "spin–orbit": 0.0}}, {"dissociative ionisation": "e⁻ + BMe2(NEtMe) → BMe(NEtMe)⁺ + CH3 + 2 e⁻", "eV": {"ωB97M-V": 9.81, "PBE0-D3(BJ)": 9.8, "r²SCAN-D4": 9.62, "B2GP-PLYP-D3(BJ)": 9.72, "CCSD(T)": 9.89}, "agreement": "They agree on its sign, and span 0.27 eV (3% of ωB97M-V's).", "of_which_eV": {"zero-point": -0.24, "spin–orbit": 0.0}, "dissociation_energy_of_BMe2(NEtMe)⁺_into_these_in_ωB97M-V_eV": 1.52}, {"dissociative ionisation": "e⁻ + BMe2(NEtMe) → BMe(NEtMe) + CH3⁺ + 2 e⁻", "eV": {"ωB97M-V": 14.16, "PBE0-D3(BJ)": 14.19, "r²SCAN-D4": 14.12, "B2GP-PLYP-D3(BJ)": 14.02, "CCSD(T)": 14.14}, "agreement": "They agree on its sign, and span 0.17 eV (1% of ωB97M-V's).", "of_which_eV": {"zero-point": -0.22, "spin–orbit": 0.0}, "dissociation_energy_of_BMe2(NEtMe)⁺_into_these_in_ωB97M-V_eV": 5.87}, {"dissociative attachment": "e⁻ + BMe2(NEtMe) → BMe(NEtMe)⁻ + CH3", "eV": {"ωB97M-V": 4.48, "PBE0-D3(BJ)": 4.45, "r²SCAN-D4": 4.24, "B2GP-PLYP-D3(BJ)": 4.43, "CCSD(T)": 4.32}, "agreement": "They agree on its sign, and span 0.24 eV (5% of ωB97M-V's).", "of_which_eV": {"zero-point": -0.33, "spin–orbit": 0.0}}, {"dissociative attachment": "e⁻ + BMe2(NEtMe) → BMe(NEtMe) + CH3⁻", "eV": {"ωB97M-V": 4.37, "PBE0-D3(BJ)": 4.28, "r²SCAN-D4": 4.1, "B2GP-PLYP-D3(BJ)": 4.29, "CCSD(T)": 4.27}, "agreement": "They agree on its sign, and span 0.27 eV (6% of ωB97M-V's).", "of_which_eV": {"zero-point": -0.29, "spin–orbit": 0.0}}, {"ion pair": "e⁻ + BMe2(NEtMe) → BMe(NEtMe)⁺ + CH3⁻ + e⁻", "eV": {"ωB97M-V": 9.76, "PBE0-D3(BJ)": 9.87, "r²SCAN-D4": 9.75, "B2GP-PLYP-D3(BJ)": 9.77, "CCSD(T)": 9.84}, "agreement": "They agree on its sign, and span 0.12 eV (1% of ωB97M-V's).", "of_which_eV": {"zero-point": -0.27, "spin–orbit": 0.0}}]}, {"parts": [{"species": "BMe2", "name": "dimethylboron", "spins": {"BMe2": "doublet", "BMe2⁺": "singlet", "BMe2⁻": "singlet"}, "in_ωB97M-V_eV": {"adiabatic ionisation energy": 5.87, "adiabatic electron affinity": 0.06}}, {"species": "NEtMe", "name": "ethylmethylaminyl radical", "spins": {"NEtMe": "doublet", "NEtMe⁺": "singlet", "NEtMe⁻": "singlet"}, "in_ωB97M-V_eV": {"adiabatic ionisation energy, to NEtMe⁺ (rearranged)": 5.19, "adiabatic electron affinity": 0.57}, "notes": ["NEtMe⁺ has 1 stretched or broken C–H bond (1.97 Å) and 1 new N–H contact at a bonding distance (1.02 Å).", "In the search's def2-SVP, the lowest form with the neutral's bonds is a triplet 3.6 eV higher, which may not be a minimum."]}], "thresholds": [{"bond dissociation energy at 0 K": "BMe2(NEtMe) → BMe2 + NEtMe", "eV": {"ωB97M-V": 5.29, "PBE0-D3(BJ)": 5.05, "r²SCAN-D4": 4.85, "B2GP-PLYP-D3(BJ)": 5.2, "CCSD(T)": 5.32}, "agreement": "They agree on its sign, and span 0.47 eV (9% of ωB97M-V's).", "of_which_eV": {"zero-point": -0.27, "spin–orbit": 0.0}}, {"dissociative ionisation": "e⁻ + BMe2(NEtMe) → BMe2⁺ + NEtMe + 2 e⁻", "eV": {"ωB97M-V": 11.16, "PBE0-D3(BJ)": 11.13, "r²SCAN-D4": 10.96, "B2GP-PLYP-D3(BJ)": 11.2, "CCSD(T)": 11.39}, "agreement": "They agree on its sign, and span 0.43 eV (4% of ωB97M-V's).", "of_which_eV": {"zero-point": -0.28, "spin–orbit": 0.0}, "dissociation_energy_of_BMe2(NEtMe)⁺_into_these_in_ωB97M-V_eV": 2.87}, {"dissociative ionisation": "e⁻ + BMe2(NEtMe) → BMe2 + NEtMe⁺ (rearranged) + 2 e⁻", "eV": {"ωB97M-V": 10.48, "PBE0-D3(BJ)": 10.33, "r²SCAN-D4": 10.21, "B2GP-PLYP-D3(BJ)": 10.38, "CCSD(T)": 10.54}, "agreement": "They agree on its sign, and span 0.33 eV (3% of ωB97M-V's).", "of_which_eV": {"zero-point": -0.14, "spin–orbit": 0.0}, "dissociation_energy_of_BMe2(NEtMe)⁺_into_these_in_ωB97M-V_eV": 2.19}, {"dissociative attachment": "e⁻ + BMe2(NEtMe) → BMe2⁻ + NEtMe", "eV": {"ωB97M-V": 5.23, "PBE0-D3(BJ)": 5.17, "r²SCAN-D4": 5.0, "B2GP-PLYP-D3(BJ)": 5.25, "CCSD(T)": 5.16}, "agreement": "They agree on its sign, and span 0.25 eV (5% of ωB97M-V's).", "of_which_eV": {"zero-point": -0.32, "spin–orbit": 0.0}}, {"dissociative attachment": "e⁻ + BMe2(NEtMe) → BMe2 + NEtMe⁻", "eV": {"ωB97M-V": 4.72, "PBE0-D3(BJ)": 4.56, "r²SCAN-D4": 4.34, "B2GP-PLYP-D3(BJ)": 4.64, "CCSD(T)": 4.69}, "agreement": "They agree on its sign, and span 0.38 eV (8% of ωB97M-V's).", "of_which_eV": {"zero-point": -0.36, "spin–orbit": 0.0}}, {"ion pair": "e⁻ + BMe2(NEtMe) → BMe2⁻ + NEtMe⁺ (rearranged) + e⁻", "eV": {"ωB97M-V": 10.43, "PBE0-D3(BJ)": 10.44, "r²SCAN-D4": 10.37, "B2GP-PLYP-D3(BJ)": 10.42, "CCSD(T)": 10.37}, "agreement": "They agree on its sign, and span 0.07 eV (1% of ωB97M-V's).", "of_which_eV": {"zero-point": -0.19, "spin–orbit": 0.0}}]}], "notes": ["In ωB97M-V the lowest dissociative ionisation here is e⁻ + BMe2(NEtMe) → BMe(NEtMe)⁺ + CH3 + 2 e⁻, at 9.81 eV. It's the lowest in the other methods too.", "In ωB97M-V the lowest dissociative attachment here is e⁻ + BMe2(NEtMe) → BMe(NEtMe) + CH3⁻, at 4.37 eV. It's the lowest in the other methods too."]}, "structures": [{"species": "BMe2(NEtMe)", "spin": "singlet", "in_ωB97X-D3(BJ)": {"parts": [{"part": "B", "count": 1, "Hirshfeld_charge_e": 0.16}, {"part": "Me", "count": 2, "distances_Å": {"B–C": 1.594}, "Hirshfeld_charge_e": -0.09}, {"part": "NEtMe", "count": 1, "distances_Å": {"B–N": 1.408}, "Hirshfeld_charge_e": 0.01}], "angles_degrees": {"C–B–C": [118], "C–B–N": [120, 122]}, "zero_point_energy_eV": 5.195, "atoms_Å": "B 0.000 0.000 0.000; C -1.027 -0.258 -1.191; H -2.058 -0.370 -0.811; H -1.041 0.576 -1.909; H -0.803 -1.178 -1.758; C 0.682 1.432 0.090; H -0.097 2.211 0.020; H 1.285 1.643 0.985; H 1.327 1.585 -0.794; C 0.538 -0.344 3.321; C 1.211 -0.855 2.049; N 0.279 -1.016 0.934; C -0.373 -2.316 0.929; H 0.114 0.658 3.155; H 1.259 -0.282 4.153; H -0.282 -1.009 3.635; H 2.017 -0.171 1.752; H 1.693 -1.830 2.243; H -0.876 -2.513 1.891; H -1.132 -2.368 0.139; H 0.357 -3.128 0.761"}}, {"species": "BMe2(NEtMe)⁺", "spin": "doublet", "⟨S²⟩_in_ωB97M-V": 0.75, "starts_relaxed": {"by the learned potential": 26, "by DFT": 3}, "in_ωB97X-D3(BJ)": {"parts": [{"part": "B", "count": 1, "Hirshfeld_charge_e": 0.26, "Hirshfeld_spin": 0.03}, {"part": "Me", "count": 2, "distances_Å": {"B–C": 1.555}, "Hirshfeld_charge_e": 0.05, "Hirshfeld_spin": 0.04}, {"part": "NEtMe", "count": 1, "distances_Å": {"B–N": 1.509}, "Hirshfeld_charge_e": 0.64, "Hirshfeld_spin": 0.88}], "angles_degrees": {"C–B–C": [127], "C–B–N": [116, 117]}, "zero_point_energy_eV": 5.101, "atoms_Å": "B 0.000 0.000 0.000; C -1.502 0.168 -0.362; H -2.207 -0.480 0.178; H -1.809 1.221 -0.259; H -1.594 -0.055 -1.444; C 1.158 0.987 -0.332; H 1.318 1.612 0.568; H 2.121 0.501 -0.551; H 0.893 1.673 -1.149; C -0.020 -0.308 2.962; C 0.845 -1.229 2.105; N 0.394 -1.265 0.723; C 0.357 -2.526 0.019; H -0.020 0.726 2.584; H 0.383 -0.285 3.984; H -1.057 -0.669 3.009; H 1.889 -0.860 2.069; H 0.872 -2.257 2.493; H -0.419 -3.164 0.480; H 0.128 -2.376 -1.044; H 1.327 -3.039 0.135"}}], "run_times": ["ωB97X-D3(BJ) relaxations of a neutral species, with its vibrations, and its single points in four functionals and with spin–orbit coupling, and its ions at that structure, its Hartree–Fock orbitals and its dipole in small fields, in PySCF, 2 runs (17 to 21 atoms): 502 to 566 s each on 8 vCPUs (AMD EPYC).", "CCSD(T) in a quadruple-zeta basis, in PySCF, 8 runs (17 to 21 atoms): 162 to 4,443 s each on 16 vCPUs (AMD EPYC, Intel Xeon).", "search over the ions' shapes, conformers and spins, with the learned potential OrbMol-v2, 5 runs (4 to 21 atoms): 24 to 210 s each on 4 vCPUs (AMD EPYC).", "ωB97X-D3(BJ) relaxations of a cation, with its vibrations, and its single points in four functionals and with spin–orbit coupling, in PySCF, 2 runs (17 to 21 atoms): 408 to 955 s each on 8 vCPUs (AMD EPYC).", "ωB97X-D3(BJ) relaxations of an anion, in PySCF (21 atoms): 385 s on 8 vCPUs (AMD EPYC).", "ωB97X-D3(BJ) relaxations of an anion, with its vibrations, and its single points in four functionals and with spin–orbit coupling, in PySCF (17 atoms): 575 s on 8 vCPUs (AMD EPYC).", "ωB97X-D3(BJ) relaxations of a neutral species, with its vibrations, and its single points in four functionals and with spin–orbit coupling, and its ions at that structure, its Hartree–Fock orbitals and its dipole in small fields, in PySCF, 3 runs (4 to 12 atoms): 35 to 809 s each on 4 vCPUs (AMD EPYC).", "CCSD(T) in a quadruple-zeta basis, in PySCF, 6 runs (4 to 9 atoms): 9 to 128 s each on 4 vCPUs (AMD EPYC, Intel Xeon).", "ωB97X-D3(BJ) relaxations of a cation, with its vibrations, and its single points in four functionals and with spin–orbit coupling, in PySCF, 3 runs (4 to 12 atoms): 17 to 528 s each on 4 vCPUs (AMD EPYC).", "ωB97X-D3(BJ) relaxations of an anion, with its vibrations, and its single points in four functionals and with spin–orbit coupling, in PySCF, 3 runs (4 to 12 atoms): 29 to 595 s each on 4 vCPUs (AMD EPYC).", "CCSD(T) in a quadruple-zeta basis, in PySCF, 3 runs (12 atoms): 51 to 526 s each on 8 vCPUs (AMD EPYC)."]}